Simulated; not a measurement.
{"formula": "NpOsSi", "space_group": "Pnma", "property": "electric field gradients and quadrupole couplings", "method": {"name": "r²SCAN", "program": "dft", "known_error": "These runs use the DFT code's usual PAW data, as the ground state did."}, "notes": ["The gradients are for atoms at rest. Vzz is the tensor's principal value of largest size. A coupling is the size of eQVzz/h, for the isotope's tabulated quadrupole moment Q (Stone, IAEA, INDC(NDS)-0833, 2021).", "Spin–orbit coupling is left out, which can move the gradients at and beside Np and Os. In our tests it moved some heavy elements' by next to nothing, and Bi's in Bi₂Se₃ by over half.", "We haven't compared a gradient at Os with measurement, so the known error doesn't cover it.", "The remaining notes are on the crystal's structure and ground state.", "A partly filled 5f shell has several states in r²SCAN, and a calculation can end in one that is up to 0.1 eV per atom above the lowest, with another gap and another ranking of the magnetic orders. In our tests, r²SCAN's volumes for metals with moments on uranium, plutonium or americium ran from 6% too small to 15% too large.", "The ground state's moments on neptunium are the spins alone, without the orbital moments that spin–orbit coupling brings. The real moments on neptunium, and their order, may be quite different, and in many such metals they vanish.", "DFT can miss strong correlation in the 5f bands of neptunium, so the real states at the Fermi level may be quite different.", "r²SCAN can give a metal moments that are too large, or that the real one lacks, and can choose the wrong order."], "caution": "Some of these results are doubtful; see the notes after them.", "values": {"sites": {"Np": {"Vzz_1e21_V_per_m2": null}, "Os": {"Vzz_1e21_V_per_m2": 9.92, "asymmetry": 0.34, "Vzz_axis": "towards a neighbouring Si", "isotope": "189Os", "quadrupole_coupling_size_MHz": 206, "highest_NQR_line_MHz": 105}, "Si": {"Vzz_1e21_V_per_m2": 1.91, "asymmetry": 0.89}}}, "structure": {"cell": {"a": 7.222, "b": 4.321, "c": 6.862}, "sites": [["Np", "4c", 0.0207, 0.25, 0.1728], ["Os", "4c", 0.3565, 0.25, 0.9294], ["Si", "4c", 0.1954, 0.25, 0.6115]], "relaxed_in": "r²SCAN", "starting_structure": "a calculated one from the Alexandria database"}, "ground_state": {"method": "r²SCAN", "program": "dft", "energy_above_hull_meV_per_atom": 0, "magnetic_order": "antiferromagnetic"}, "notes_on_the_results": {"notes": ["In 10²¹ V/m², Vzz comes out as −25.6 (asymmetry 0.95) at Np. That isn't given as a value, since the f shell may be partly filled, and this calculation can't be relied on for which of its orbitals are filled.", "By Löwdin's projections in the DFT code, Os's d orbitals hold 7.05 electrons, and dxy + dx²−y² − (dxz + dyz)/2 − dz² is +0.10, with z along the axis of Vzz. These counts move charge from anions to cations, so they compare only between sites with like neighbours, and to about 0.03 electron. A positive imbalance makes Vzz more positive, but uneven p orbitals, which aren't counted, often outweigh it.", "At Si, a coarser mesh of k-points may change the gradient by up to a quarter, or by 0.04 × 10²¹ V/m² where it is small.", "The gradients are those of the magnetic state, whose order, uneven filling of the orbitals or slight distortion can give a site a gradient or an asymmetry that the structure's symmetry forbids. Where it makes a site's atoms differ, the largest is given. Vzz runs from +9.21 to +9.92 at Os and from −25.6 to +25.4 at Np. An NQR line leaves out the hyperfine field of that order, which would split it.", "Where the asymmetry is near 1, Vzz's sign and axis say little.", "The remaining notes are on the crystal's structure and ground state.", "In its magnetic order, a distortion strains the crystal by up to 0.3%, which is averaged out in the structure that is given."]}, "run_times": {"this_property": ["r²SCAN single point with electric field gradients (24 atoms, 440 k-points, spin-polarised): 6.6 min on 16 vCPUs (Intel Xeon).", "r²SCAN single point with electric field gradients on a coarser k-mesh as a check (24 atoms, 216 k-points, spin-polarised): 4.1 min on 16 vCPUs (Intel Xeon).", "r²SCAN single point (24 atoms, 216 k-points, spin-polarised): 8.1 min on 16 vCPUs (Intel Xeon).", "Together these used 5.0 vCPU-hours."]}}